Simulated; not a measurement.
{"formula": "CrCo2B4", "space_group": "Immm", "property": "magnetic ground state among collinear orders", "method": {"name": "r²SCAN", "program": "dft", "known_error": "On metals of V to Ni other than oxides and halides in our tests, it told rightly whether a magnet has a net moment or is an antiferromagnet in 82 of 96, made strong magnets' net moments 14% too large on average, and gave moments to 13 of 22 that have no magnetic order. Its competing phases and elements may have used any of our builds. Put on one zero, their energies agreed within 0.13 meV per atom in nine of ten, but about one magnetic run in fifty ended in another state."}, "notes": ["The moments are spins alone, and a site's is that within a sphere whose radius is about 0.4 of its atom's shortest bond.", "r²SCAN puts the magnetic metals Cr, Fe and Co too low in energy beside many of their compounds, so one that has been made can seem unstable, most of all where that element is among its competing phases.", "Plain r²SCAN's moments in the antiferromagnetic metals that we tested were about right where the measured ones are large, but 1 to 2 μB too high where those are about 2 μB or less. Plain r²SCAN also gives moments, small or large, to many metals that have no magnetic order."], "caution": "Some of these results are doubtful; see the notes after them.", "structure": {"cell": {"a": 2.914, "b": 2.976, "c": 12.203}, "sites": [["Cr", "2a", 0, 0, 0], ["Co", "4j", 0.5, 0, 0.3156], ["B", "4i", 0, 0, 0.4294], ["B", "4j", 0.5, 0, 0.1489]], "relaxed_in": "r²SCAN", "starting_structure": "a calculated one, made by putting other elements into a structure from the Materials Project or the Crystallography Open Database and relaxing it with the learned potential PET-OMat"}, "values": {"magnetic_order": "antiferromagnetic", "kind_of_order_is_decided_in_this_method": true, "net_moment_μB_per_formula_unit": 0.0, "site_moments_μB": {"Cr": [0.99, -0.99], "Co": [0.2, -0.2]}, "list_of_orders": [{"order": "the ground state's order (spins opposed in half of the Co–Co pairs at 2.63 Å, all of the Cr–Cr pairs at 2.91 Å, all of the Co–Co pairs at 2.91 Å and half of the Cr–Cr pairs at 6.44 Å)", "energy_meV_per_magnetic_atom": -48}, {"order": "spins opposed in none of the Co–Co pairs at 2.63 Å, half of the Cr–Cr pairs at 2.91 Å and 1/4 at 6.44 Å (0.7 μB on Cr and 0.2 μB on only half of the Co)", "energy_meV_per_magnetic_atom": -22}, {"order": "spins opposed in half of the Co–Co pairs at 2.63 Å and half at 2.91 Å (no moment on Cr)", "energy_meV_per_magnetic_atom": -10.8}, {"order": "parallel spins (0.4 μB on Cr and 0.1 μB on Co)", "energy_meV_per_magnetic_atom": 0}]}, "ground_state": {"method": "r²SCAN", "program": "dft", "energy_above_hull_meV_per_atom": 3}, "notes_on_the_results": {"notes": ["By their coarse meshes of k-points, the list's energies can be several meV off.", "Spins are opposed in all of the Cr–Cr pairs at 2.91 Å and in none at 2.98 Å. The spins form alternating (101) layers, 2.8 Å apart.", "This is the lowest state found from 13 collinear starts. The list's distances and energies, per Cr, are from rougher runs with fewer k-points, on the structure relaxed from parallel spins. With the two compared states relaxed and with the full k-points, this state lies 49 meV per Cr below parallel spins. The list leaves out further states, from −3.4 up."]}}